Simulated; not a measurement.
{"subject": "A step of wet etching: the Ge–O bond of Ge(OH)₃–OGe(OH)₃, attacked in water by H₃PO₄, with 4 further water molecules", "context": "The cluster is a free molecule that stands for one site of GeO₂, with no lattice to hold it. The etchant is met in hot phosphoric acid. Clusters and etchants are crossed systematically, so this needn't be a workable etch, and one step's rate isn't a film's etch rate.", "cluster_smiles": "[OH][Ge]([OH])([OH])[O:2][Ge:1]([OH])([OH])[OH]", "etchant_smiles": "[OH:3]P(O)(O)=O", "numbered_atoms": "1 is the centre, 2 leaves it, and 3 or an atom like it attacks. Protons on N, O, S and halogens are free to move, so the names are of the starting forms.", "total_charge": 0, "method": {"search": "A learned potential (OrbMol-v2), with a correction for the solvent that we fitted to DFT, searched at random for the complexes, intermediates and saddles, with protons passing directly or by way of the other molecules. It kept only paths on which the named etchant breaks the named bond, though a water may bind the centre too, and which leave the cluster's other bonds whole. So an attack by another of the molecules, on another bond or on a capping group may be faster. Most of that search ran on a quicker network that we taught to copy the potential, which then refined the lowest. All structures are closed shells, so no path by way of radicals, or of the solid's own electrons and holes, was searched.", "structures_and_vibrations": "B3LYP-D4 in PySCF, in a C-PCM continuum of water with SMD's radii (but at least 2 Å for metals), then converged the lowest candidates, followed each saddle downhill to both its ends by relaxations in short steps, and gave the vibrations, by differences of its forces. Its basis is def2-SVP on H to F, and def2-TZVP on heavier atoms without the main groups' f functions, with diffuse functions on N, chalcogens and halogens. Every structure, vibration and energy here is from DFT or beyond. ", "energies": "Final energies are single points by PySCF, in the def2-TZVPD basis with density fitting, in SMD's continuum of water at 25 °C, with SMD18's radii for Br and I and at least 2 Å for each metal. Elements past Kr have def2's scalar-relativistic core potentials, and there is no other relativity, no spin–orbit coupling and no counterpoise correction. The second continuum is C-PCM, with 1.2 times the van der Waals radii (1.32 Å for H, and at least 2.4 Å for metals) and no surface tensions. The values in a vacuum are on the same structures. There most ions with two or more negative charges don't bind their last electrons, which only the basis holds in. CCSD(T) is a composite estimate of its basis limit in a vacuum, with ωB97M-V's solvation energy added: Hartree–Fock in quadruple zeta, MP2's correlation extrapolated from triple and quadruple zeta (both by PySCF), and Psi4's DLPNO-CCSD(T) less its local MP2 in triple zeta, with its normal cut-offs, but for a tight one on pairs and looser ones on triples. The bases are jun-cc-pV(n+d)Z for H, B to F and Al to Cl, cc-pwCVnZ for the d block, and aug-cc-pwCVnZ less its highest diffuse shell for the heavier p block, with core potentials from Cu on. The d block's outer cores and the heavier p block's d shells are correlated, and other cores are frozen. On 14 small reactions of ours, the local approximation was 0.014 eV (0.6% of their mean size) from canonical CCSD(T) on average, and at most 0.04 eV (3%), and bound every complex a little too weakly.", "charges_and_bond_orders": "Charges, Wiberg's bond orders (both in intrinsic atomic orbitals) and frontier levels are ωB97M-V's in SMD. Atoms are numbered by their lines in that point's own structure, and angles are in degrees.", "free_energies": "A free energy adds to each method's energy the zero-point and thermal terms of a rigid rotor and harmonic oscillator, with Grimme's free-rotor entropy for soft modes, at 1 mol/L. Each state is the lowest arrangement that was found for it, with no symmetry number or entropy of conformers, so values are for one bond. Changes of conformer and of hydrogen bonds, the moves of protons away from an intermediate's centre or within the reactants' and products' complexes, and a metal's uptake of water are all taken to be fast.", "barriers_and_rates": "The barrier is the largest rise in free energy along the path, from the separate reactants, their complex, or any intermediate that is reached before that rise's top. B3LYP-D4, with estimated thermal terms, judges which minima off the path are so reached. But where such a minimum seemed deep enough to raise the barrier, and its way in lay within about 30 kJ/mol of that top, ωB97M-V at 25 °C settles it for all methods. Every method's barrier is along the path that is lowest by ωB97M-V, which needn't be its own lowest. Rates are Eyring's, with no tunnelling or recrossing. The continuum is that of pure water at 25 °C at every temperature, which is a rough stand-in for a hot or concentrated bath, and its own entropy is counted in the energy. Bringing molecules together costs a gas's entropy here, so a barrier from the separate reactants probably grows too fast with temperature, by roughly 15 kJ/mol in 100 K, and these rates give no reliable activation energy."}, "known_errors": "These calculations missed their check against measurements, in every method. On 31 measured rates of molecules in water, ωB97M-V's barriers are 13 kJ/mol (17%) off on average, which is over a hundredfold in rate. It orders 49 of 53 clearly different pairs of molecules' rates rightly, but its differences are about as far off as the measured ones are large. Against 19 etch rates of Si, Ge and their compounds, each taken as one site's barrier, it's 27 kJ/mol (30%) off, and orders only 16 of 21 clear pairs rightly, so it doesn't predict selectivities. Its 22 activation energies are 30 kJ/mol (51%) too low on average. No molecule tested an oxidation, fluoride's attack on Si, or any bond of Si or Ge but Si–O, and nothing tested HfO₂, ZrO₂, a low-k film or any III–V compound but AlN. In our own tests, three new searches in place of the one, with an earlier and less thorough way of following them up, moved 102 barriers by 4 kJ/mol (6%) on average, 13 of them by over 10, and by at most 26. Converging and vibrating the structures again in a triple-zeta basis on every atom moved 21 smaller cases' barriers by 1.2 kJ/mol (1.4%) on average, and by at most 4. The forces leave out the grid's response. Adding it, on a finer grid, moved 34 structures' free energies by 0.3 kJ/mol on average (0.4% of a typical barrier), and by at most 3.", "separate_reactants": {"about": "The zero of every level is the cluster alone at 1 mol/L, and the etchant together with its waters at 1 mol/L, each in the continuum.", "cluster": {"centre": "Ge6", "centre's_charge": 1.8, "centre's_neighbours": [{"atoms": "Ge6–O5", "group": "O(Ge), which leaves", "length_ang": 1.78, "bond_order": 0.73, "charge": -0.94, "hydrogen_bonds_accepted": 0}, {"atoms": "Ge6–O7", "group": "OH", "length_ang": 1.769, "bond_order": 0.79, "charge": -0.87, "hydrogen_bonds_accepted": 0, "angle_from_the_leaving_atom": 110}, {"atoms": "Ge6–O8", "group": "OH", "length_ang": 1.774, "bond_order": 0.78, "charge": -0.88, "hydrogen_bonds_accepted": 0, "angle_from_the_leaving_atom": 110}, {"atoms": "Ge6–O9", "group": "OH", "length_ang": 1.768, "bond_order": 0.79, "charge": -0.87, "hydrogen_bonds_accepted": 0, "angle_from_the_leaving_atom": 111}], "highest_filled_eV": -11.494, "lowest_empty_eV": 0.254}, "etchant_with_its_waters": {"molecules": "H₃PO₄ + 4 H₂O", "highest_filled_eV": -11.133}}, "mechanism": "associative: the centre takes a new group, and the bond breaks afterwards", "lowest_path_found": [{"point": "the reactants' complex", "molecules": "Ge₂H₆O₇ + H₃PO₄ + 4 H₂O", "free_energy_at_25_C_kJ_per_mol": {"ωB97M-V": 9.4, "PBE0-D3(BJ)": -1.6, "r²SCAN-D4": -4.7, "LC-ωPBE-D3(BJ)": 8.7, "ωB97M-V in C-PCM": 15.8}, "energy_without_thermal_terms_by_ωB97M-V_kJ_per_mol": -70.4, "centre": "Ge6", "centre's_charge": 1.79, "centre's_neighbours": [{"atoms": "Ge6–O5", "group": "O(Ge), which leaves", "length_ang": 1.774, "bond_order": 0.74, "charge": -0.92, "hydrogen_bonds_accepted": 1}, {"atoms": "Ge6–O7", "group": "OH", "length_ang": 1.774, "bond_order": 0.78, "charge": -0.87, "hydrogen_bonds_accepted": 0, "angle_from_the_leaving_atom": 104}, {"atoms": "Ge6–O8", "group": "OH", "length_ang": 1.764, "bond_order": 0.81, "charge": -0.87, "hydrogen_bonds_accepted": 0, "angle_from_the_leaving_atom": 111}, {"atoms": "Ge6–O9", "group": "OH", "length_ang": 1.776, "bond_order": 0.76, "charge": -0.85, "hydrogen_bonds_accepted": 1, "angle_from_the_leaving_atom": 113}]}, {"point": "saddle 1", "what": "Between the two ends of its descents, Ge6–O14 forms.", "unstable_mode_per_cm": "85i", "that_mode_mostly_changes": ["Ge6–O14"], "free_energy_at_25_C_kJ_per_mol": {"ωB97M-V": 34.2, "PBE0-D3(BJ)": 28.1, "r²SCAN-D4": 20.3, "LC-ωPBE-D3(BJ)": 35.5, "ωB97M-V in C-PCM": 42.0}, "energy_without_thermal_terms_by_ωB97M-V_kJ_per_mol": -50.3, "centre": "Ge6", "centre's_charge": 1.75, "centre's_neighbours": [{"atoms": "Ge6–O5", "group": "O(Ge), which leaves", "length_ang": 1.804, "bond_order": 0.68, "charge": -0.92, "hydrogen_bonds_accepted": 1}, {"atoms": "Ge6–O7", "group": "OH", "length_ang": 1.779, "bond_order": 0.78, "charge": -0.86, "hydrogen_bonds_accepted": 0, "angle_from_the_leaving_atom": 116}, {"atoms": "Ge6–O8", "group": "OH", "length_ang": 1.787, "bond_order": 0.74, "charge": -0.82, "hydrogen_bonds_accepted": 1, "angle_from_the_leaving_atom": 114}, {"atoms": "Ge6–O9", "group": "OH", "length_ang": 1.807, "bond_order": 0.71, "charge": -0.9, "hydrogen_bonds_accepted": 0, "angle_from_the_leaving_atom": 101}, {"atoms": "Ge6–O14", "group": "O(P)", "length_ang": 2.347, "bond_order": 0.22, "charge": -1.0, "hydrogen_bonds_accepted": 1, "angle_from_the_leaving_atom": 83}]}, {"point": "intermediate 1", "what": "an adduct", "molecules": "Ge₂H₉PO₁₁ + 4 H₂O", "free_energy_at_25_C_kJ_per_mol": {"ωB97M-V": 18.4, "PBE0-D3(BJ)": 16.4, "r²SCAN-D4": 7.3, "LC-ωPBE-D3(BJ)": 21.0, "ωB97M-V in C-PCM": 7.7}, "energy_without_thermal_terms_by_ωB97M-V_kJ_per_mol": -61.8, "centre": "Ge6", "centre's_charge": 1.74, "centre's_neighbours": [{"atoms": "Ge6–O5", "group": "O(Ge), which leaves", "length_ang": 1.808, "bond_order": 0.66, "charge": -0.91, "hydrogen_bonds_accepted": 1}, {"atoms": "Ge6–O7", "group": "OH", "length_ang": 1.801, "bond_order": 0.72, "charge": -0.83, "hydrogen_bonds_accepted": 1, "angle_from_the_leaving_atom": 114}, {"atoms": "Ge6–O8", "group": "OH", "length_ang": 1.805, "bond_order": 0.71, "charge": -0.84, "hydrogen_bonds_accepted": 1, "angle_from_the_leaving_atom": 123}, {"atoms": "Ge6–O9", "group": "OH", "length_ang": 1.841, "bond_order": 0.64, "charge": -0.86, "hydrogen_bonds_accepted": 1, "angle_from_the_leaving_atom": 92}, {"atoms": "Ge6–O14", "group": "O(P)", "length_ang": 2.031, "bond_order": 0.39, "charge": -0.97, "hydrogen_bonds_accepted": 0, "angle_from_the_leaving_atom": 86}]}, {"point": "saddle 2", "what": "Between the two ends of its descents, H33 moves from O17 to O5.", "unstable_mode_per_cm": "446i", "that_mode_mostly_changes": ["O17–H33", "O5–H33"], "free_energy_at_25_C_kJ_per_mol": {"ωB97M-V": 29.2, "PBE0-D3(BJ)": 23.0, "r²SCAN-D4": 12.5, "LC-ωPBE-D3(BJ)": 29.5, "ωB97M-V in C-PCM": 25.9}, "energy_without_thermal_terms_by_ωB97M-V_kJ_per_mol": -50.1, "centre": "Ge6", "centre's_charge": 1.74, "centre's_neighbours": [{"atoms": "Ge6–O5", "group": "OH(Ge), which leaves", "length_ang": 1.998, "bond_order": 0.42, "charge": -0.84, "hydrogen_bonds_accepted": 0}, {"atoms": "Ge6–O7", "group": "OH", "length_ang": 1.802, "bond_order": 0.72, "charge": -0.85, "hydrogen_bonds_accepted": 0, "angle_from_the_leaving_atom": 83}, {"atoms": "Ge6–O8", "group": "OH", "length_ang": 1.852, "bond_order": 0.63, "charge": -0.86, "hydrogen_bonds_accepted": 1, "angle_from_the_leaving_atom": 179}, {"atoms": "Ge6–O9", "group": "OH", "length_ang": 1.791, "bond_order": 0.76, "charge": -0.87, "hydrogen_bonds_accepted": 0, "angle_from_the_leaving_atom": 88}, {"atoms": "Ge6–O14", "group": "O(P)", "length_ang": 1.829, "bond_order": 0.6, "charge": -0.95, "hydrogen_bonds_accepted": 0, "angle_from_the_leaving_atom": 89}], "other_changing_bonds": [{"atoms": "O5–H33", "length_ang": 1.166, "bond_order": 0.46}, {"atoms": "O17–H33", "length_ang": 1.254, "bond_order": 0.38}]}, {"point": "intermediate 2", "what": "an adduct", "molecules": "Ge₂H₉PO₁₁ + 4 H₂O", "free_energy_at_25_C_kJ_per_mol": {"ωB97M-V": 23.9, "PBE0-D3(BJ)": 22.3, "r²SCAN-D4": 13.9, "LC-ωPBE-D3(BJ)": 26.8, "ωB97M-V in C-PCM": 17.4}, "energy_without_thermal_terms_by_ωB97M-V_kJ_per_mol": -56.4, "centre": "Ge6", "centre's_charge": 1.75, "centre's_neighbours": [{"atoms": "Ge6–O5", "group": "OH(Ge), which leaves", "length_ang": 2.074, "bond_order": 0.36, "charge": -0.81, "hydrogen_bonds_accepted": 0}, {"atoms": "Ge6–O7", "group": "OH", "length_ang": 1.797, "bond_order": 0.72, "charge": -0.84, "hydrogen_bonds_accepted": 0, "angle_from_the_leaving_atom": 80}, {"atoms": "Ge6–O8", "group": "OH", "length_ang": 1.833, "bond_order": 0.66, "charge": -0.85, "hydrogen_bonds_accepted": 1, "angle_from_the_leaving_atom": 178}, {"atoms": "Ge6–O9", "group": "OH", "length_ang": 1.782, "bond_order": 0.78, "charge": -0.86, "hydrogen_bonds_accepted": 0, "angle_from_the_leaving_atom": 87}, {"atoms": "Ge6–O14", "group": "O(P)", "length_ang": 1.815, "bond_order": 0.61, "charge": -0.94, "hydrogen_bonds_accepted": 0, "angle_from_the_leaving_atom": 87}]}, {"point": "saddle 3", "what": "Between the two ends of its descents, Ge6–O5 breaks.", "unstable_mode_per_cm": "42i", "that_mode_mostly_changes": ["O5–Ge6"], "free_energy_at_25_C_kJ_per_mol": {"ωB97M-V": 26.2, "PBE0-D3(BJ)": 26.2, "r²SCAN-D4": 21.1, "LC-ωPBE-D3(BJ)": 30.7, "ωB97M-V in C-PCM": 19.9}, "energy_without_thermal_terms_by_ωB97M-V_kJ_per_mol": -51.4, "centre": "Ge6", "centre's_charge": 1.79, "centre's_neighbours": [{"atoms": "Ge6–O5", "group": "OH(Ge), which leaves", "length_ang": 2.61, "bond_order": 0.12, "charge": -0.85, "hydrogen_bonds_accepted": 0}, {"atoms": "Ge6–O7", "group": "OH", "length_ang": 1.776, "bond_order": 0.76, "charge": -0.83, "hydrogen_bonds_accepted": 0, "angle_from_the_leaving_atom": 72}, {"atoms": "Ge6–O8", "group": "OH", "length_ang": 1.787, "bond_order": 0.74, "charge": -0.84, "hydrogen_bonds_accepted": 1, "angle_from_the_leaving_atom": 180}, {"atoms": "Ge6–O9", "group": "OH", "length_ang": 1.762, "bond_order": 0.81, "charge": -0.85, "hydrogen_bonds_accepted": 0, "angle_from_the_leaving_atom": 75}, {"atoms": "Ge6–O14", "group": "O(P)", "length_ang": 1.79, "bond_order": 0.66, "charge": -0.94, "hydrogen_bonds_accepted": 0, "angle_from_the_leaving_atom": 81}]}, {"point": "the products' complex", "molecules": "GeH₅PO₇ + GeH₄O₄ + 4 H₂O", "free_energy_at_25_C_kJ_per_mol": {"ωB97M-V": 16.6, "PBE0-D3(BJ)": 5.1, "r²SCAN-D4": 4.2, "LC-ωPBE-D3(BJ)": 16.3, "ωB97M-V in C-PCM": 19.4}, "energy_without_thermal_terms_by_ωB97M-V_kJ_per_mol": -65.9, "centre": "Ge6", "centre's_charge": 1.81, "centre's_neighbours": [{"atoms": "Ge6–O5", "group": "OH(Ge), which leaves", "length_ang": 3.491, "bond_order": 0, "charge": -0.85, "hydrogen_bonds_accepted": 1}, {"atoms": "Ge6–O7", "group": "OH", "length_ang": 1.764, "bond_order": 0.8, "charge": -0.85, "hydrogen_bonds_accepted": 1}, {"atoms": "Ge6–O8", "group": "OH", "length_ang": 1.762, "bond_order": 0.79, "charge": -0.85, "hydrogen_bonds_accepted": 1}, {"atoms": "Ge6–O9", "group": "OH", "length_ang": 1.758, "bond_order": 0.82, "charge": -0.85, "hydrogen_bonds_accepted": 0}, {"atoms": "Ge6–O14", "group": "O(P)", "length_ang": 1.804, "bond_order": 0.64, "charge": -0.94, "hydrogen_bonds_accepted": 0}]}], "barrier": {"at_25_C_kJ_per_mol": {"ωB97M-V": 34.2, "PBE0-D3(BJ)": 29.8, "r²SCAN-D4": 25.8, "LC-ωPBE-D3(BJ)": 35.5, "ωB97M-V in C-PCM": 42.0}, "range_over_the_methods_kJ_per_mol": 16.2, "that_range_as_percent_of_ωB97M-V's_barrier": 47, "by_ωB97M-V_it_runs": "from the separate reactants to saddle 1", "its_parts_by_ωB97M-V_kJ_per_mol": {"energy_in_a_vacuum": -111.1, "the_continuum": 60.9, "zero_point_energy": 14.9, "thermal_enthalpy": -8.4, "minus_T_times_entropy": 77.9}, "the_same_rise_by_the_structures'_B3LYP-D4_kJ_per_mol": 11.8}, "rates": [{"celsius": 25, "barrier_by_ωB97M-V_kJ_per_mol": 34.2, "log10_of_the_rate_per_second_with_1_mol_per_L_of_etchant": {"ωB97M-V": 6.8, "PBE0-D3(BJ)": 7.6, "r²SCAN-D4": 8.3, "LC-ωPBE-D3(BJ)": 6.6, "ωB97M-V in C-PCM": 5.4}, "log10_of_the_dilute_rate_constant_from_the_separate_reactants_by_ωB97M-V_L_per_mol_s": 6.8}, {"celsius": 80, "barrier_by_ωB97M-V_kJ_per_mol": 48.4, "log10_of_the_rate_per_second_with_1_mol_per_L_of_etchant": {"ωB97M-V": 5.7, "PBE0-D3(BJ)": 6.6, "r²SCAN-D4": 7.8, "LC-ωPBE-D3(BJ)": 5.5, "ωB97M-V in C-PCM": 4.6}}, {"celsius": 160, "barrier_by_ωB97M-V_kJ_per_mol": 69.1, "log10_of_the_rate_per_second_with_1_mol_per_L_of_etchant": {"ωB97M-V": 4.6, "PBE0-D3(BJ)": 5.3, "r²SCAN-D4": 6.3, "LC-ωPBE-D3(BJ)": 4.5, "ωB97M-V in C-PCM": 3.7}}], "other_minima": [{"point": "intermediate 3", "what": "an adduct", "molecules": "Ge₂H₉PO₁₁ + 4 H₂O", "free_energy_at_25_C_kJ_per_mol": {"ωB97M-V": 11.5, "PBE0-D3(BJ)": 12.2, "r²SCAN-D4": 5.8, "LC-ωPBE-D3(BJ)": 15.0, "ωB97M-V in C-PCM": 15.8}, "energy_without_thermal_terms_by_ωB97M-V_kJ_per_mol": -75.2, "centre": "Ge6", "centre's_charge": 1.74, "centre's_neighbours": [{"atoms": "Ge6–O5", "group": "O(Ge), which leaves", "length_ang": 1.79, "bond_order": 0.69, "charge": -0.94, "hydrogen_bonds_accepted": 0}, {"atoms": "Ge6–O7", "group": "OH", "length_ang": 1.782, "bond_order": 0.77, "charge": -0.87, "hydrogen_bonds_accepted": 0, "angle_from_the_leaving_atom": 122}, {"atoms": "Ge6–O8", "group": "OH", "length_ang": 1.781, "bond_order": 0.77, "charge": -0.87, "hydrogen_bonds_accepted": 0, "angle_from_the_leaving_atom": 114}, {"atoms": "Ge6–O9", "group": "OH₂", "length_ang": 2.026, "bond_order": 0.39, "charge": -0.69, "hydrogen_bonds_accepted": 0, "angle_from_the_leaving_atom": 89}, {"atoms": "Ge6–O10", "group": "O(P)", "length_ang": 1.914, "bond_order": 0.51, "charge": -0.97, "hydrogen_bonds_accepted": 0, "angle_from_the_leaving_atom": 94}]}], "net_reaction": {"about": "That bond's reaction with the neutral reagent, between separate molecules in the continuum with no explicit water, each at 1 mol/L but for water, which is pure. Against eight measured equilibria, ωB97M-V's net reactions are 28 kJ/mol (109%) too favourable for the four in which HF replaces a borate's OH, and 6 (47%) off on average for the rest.", "smiles": "O=P(O)(O)O + [OH][Ge]([OH])([OH])[O][Ge]([OH])([OH])[OH] >> O=P(O)(O)[O][Ge]([OH])([OH])[OH] + [OH][Ge]([OH])([OH])[OH]", "free_energy_at_25_C_kJ_per_mol": {"ωB97M-V": -1.2, "PBE0-D3(BJ)": -1.5, "r²SCAN-D4": -0.5, "LC-ωPBE-D3(BJ)": -1.7, "CCSD(T)": -0.3, "ωB97M-V in C-PCM": 4.0}, "energy_without_thermal_terms_by_ωB97M-V_kJ_per_mol": -1.3}, "other_saddles_or_held_points": {"about": "These are the structures' own B3LYP-D4 energies, with no thermal terms, above the reactants' complex. None is on the paths above.", "list": [{"between": ["intermediate 3", "intermediate 1"], "is_a_saddle": true, "energy_kJ_per_mol": 30.6, "changing_bonds_ang": ["O–H 1.14", "O–H 1.29"]}, {"between": ["the products' complex", "an adduct"], "is_a_saddle": true, "energy_kJ_per_mol": 40.1, "changing_bonds_ang": ["O–Ge 2.06", "O–H 1.15", "O–H 1.29"]}, {"between": ["intermediate 2", "an adduct"], "is_a_saddle": true, "energy_kJ_per_mol": 41.0, "changing_bonds_ang": ["O–H 1.16", "O–H 1.27"]}, {"between": ["the reactants' complex", "intermediate 3"], "is_a_saddle": true, "energy_kJ_per_mol": 41.4, "changing_bonds_ang": ["Ge–O 2.18", "O–H 1.39", "O–H 1.21", "O–H 1.08", "O–H 1.21"]}, {"between": ["intermediate 3", "an adduct"], "is_a_saddle": true, "energy_kJ_per_mol": 43.7, "changing_bonds_ang": ["O–H 1.18", "O–H 1.56", "O–H 1.25"]}, {"between": ["intermediate 3", "intermediate 2"], "is_a_saddle": true, "energy_kJ_per_mol": 50.7, "changing_bonds_ang": ["O–H 1.04", "O–H 1.24", "O–H 1.53", "O–H 1.51", "O–H 1.03", "O–H 1.18"]}]}, "starts_in_the_search": 10232, "series": ["Ge–OGe(OH)₃, with OH or F on the centre, in which what changes is the number of F groups on the centre", "Ge(OH)₃ bound to a bridge or a halogen, in which what changes is the group that leaves", "M(OH)₃–OM(OH)₃, in which what changes is the element M", "Ge(OH)₃–OGe(OH)₃ with each etchant"], "structures_ang": {"the separate cluster": ["O -1.713 0.677 0.645", "Ge -0.489 -0.357 1.429", "O 0.066 0.239 2.997", "O -1.063 -1.975 1.843", "O 0.837 -0.387 0.258", "Ge 0.955 0.186 -1.424", "O 2.352 1.255 -1.607", "O -0.570 0.955 -1.904", "O 1.410 -1.136 -2.508", "H -2.595 0.633 1.051", "H 0.411 1.146 2.950", "H -1.401 -2.460 1.071", "H 2.268 2.072 -1.087", "H -1.192 0.974 -1.143", "H 0.725 -1.821 -2.571"], "the reactants' complex": ["O -2.591 -1.913 1.079", "Ge -0.964 -1.629 0.476", "O 0.055 -0.964 1.771", "O -0.381 -3.193 -0.090", "O -0.956 -0.529 -0.938", "Ge -1.557 1.113 -1.236", "O -2.878 0.887 -2.400", "O -0.294 2.121 -1.940", "O -2.115 1.922 0.243", "O 2.203 0.992 -1.326", "P 2.709 0.925 0.147", "O 4.241 1.311 -0.011", "O 2.080 2.117 0.923", "O 2.504 -0.404 0.801", "O 1.351 -1.068 -2.439", "O -0.113 1.760 2.112", "O -4.007 0.407 1.477", "O 2.293 -2.778 -0.531", "H -3.107 -1.084 1.238", "H 0.984 -0.807 1.449", "H 0.598 -3.168 -0.243", "H -3.318 1.722 -2.632", "H 0.609 1.828 -1.686", "H -2.850 1.426 0.690", "H 1.913 0.090 -1.804", "H 4.737 1.366 0.824", "H 1.157 1.968 1.402", "H 0.437 -0.996 -2.087", "H 1.742 -1.820 -1.934", "H -0.146 0.775 2.160", "H -0.842 1.969 1.479", "H -4.884 0.405 1.062", "H -4.166 0.626 2.410", "H 3.038 -3.392 -0.459", "H 2.519 -1.983 0.011"], "saddle 1": ["O -0.725 1.261 1.834", "Ge -2.110 1.139 0.722", "O -3.632 0.853 1.579", "O -2.421 2.623 -0.163", "O -1.733 -0.183 -0.426", "Ge -1.248 -1.873 -0.022", "O -1.270 -2.314 1.701", "O -0.078 -2.586 -1.168", "O -2.695 -2.790 -0.594", "O 2.038 -0.129 -1.254", "P 2.054 -0.484 0.223", "O 3.076 -1.649 0.503", "O 2.734 0.670 1.067", "O 0.679 -0.803 0.788", "O -0.029 3.273 -1.360", "O 1.290 2.901 0.988", "O 0.006 0.817 -2.228", "O 2.085 -3.943 -0.208", "H -0.111 0.508 1.621", "H -3.578 0.101 2.192", "H -1.616 2.947 -0.638", "H -0.491 -1.926 2.132", "H -0.557 -3.111 -1.832", "H -3.517 -2.456 -0.203", "H 0.018 1.800 -1.989", "H 2.555 -4.358 -0.948", "H 2.256 1.551 1.026", "H 0.176 4.055 -1.896", "H 0.562 3.295 -0.566", "H 0.497 2.497 1.420", "H 1.572 3.634 1.558", "H 0.927 0.389 -1.807", "H -0.724 0.425 -1.674", "H 1.259 -3.565 -0.600", "H 2.751 -2.569 0.222"], "intermediate 1": ["O 2.866 -1.272 -0.543", "Ge 1.831 -1.208 0.888", "O 2.807 -0.821 2.299", "O 0.960 -2.746 1.150", "O 0.468 -0.085 0.709", "Ge 0.140 1.283 -0.427", "O -0.874 2.596 0.274", "O 0.367 1.164 -2.214", "O 1.797 2.028 -0.136", "O -1.926 -0.798 1.404", "P -2.544 -0.551 -0.022", "O -3.960 0.051 0.179", "O -2.779 -1.902 -0.734", "O -1.635 0.371 -0.808", "O -3.573 2.505 0.788", "O -0.609 -3.080 -1.169", "O 3.142 1.850 2.195", "O 1.124 -1.494 -2.631", "H 2.328 -1.417 -1.363", "H 2.979 0.163 2.340", "H 1.550 -3.497 1.327", "H -0.317 3.309 0.626", "H -0.497 1.040 -2.640", "H 1.994 2.760 -0.741", "H -0.938 -0.613 1.371", "H -3.903 1.046 0.458", "H -1.878 -2.425 -0.938", "H -3.714 2.692 1.730", "H -2.597 2.599 0.643", "H -0.113 -3.083 -0.318", "H -0.049 -2.530 -1.769", "H 2.641 2.313 2.883", "H 2.629 1.996 1.356", "H 0.883 -0.539 -2.632", "H 1.400 -1.707 -3.535"], "saddle 2": ["O -0.887 1.518 2.120", "Ge -2.131 1.224 0.864", "O -3.675 0.662 1.516", "O -2.492 2.776 0.121", "O -1.473 0.093 -0.357", "Ge -0.770 -1.716 0.115", "O -1.825 -1.507 1.561", "O -0.116 -3.384 0.588", "O -1.273 -2.264 -1.514", "O 1.755 -0.258 -1.907", "P 2.118 -0.580 -0.494", "O 3.189 -1.714 -0.375", "O 2.825 0.592 0.272", "O 0.883 -0.979 0.375", "O -0.173 3.516 -1.147", "O 1.334 2.614 0.947", "O -0.449 1.104 -2.301", "O 2.200 -4.063 -0.543", "H -0.637 0.699 2.580", "H -3.563 -0.271 1.780", "H -1.710 3.151 -0.355", "H -1.667 -2.204 2.218", "H -0.794 -4.070 0.481", "H -1.753 -1.568 -1.990", "H -0.288 2.045 -2.026", "H 2.656 -4.690 0.041", "H 2.248 1.392 0.509", "H 0.047 4.382 -1.522", "H 0.479 3.340 -0.425", "H 0.575 2.250 1.470", "H 1.792 3.238 1.532", "H 0.442 0.646 -2.254", "H -1.013 0.593 -1.305", "H 1.314 -3.889 -0.113", "H 2.831 -2.676 -0.463"], "intermediate 2": ["O -0.753 1.274 2.090", "Ge -2.103 1.190 0.920", "O -3.640 0.666 1.613", "O -2.401 2.817 0.334", "O -1.623 0.118 -0.450", "Ge -0.831 -1.766 -0.095", "O -1.782 -1.538 1.412", "O -0.111 -3.407 0.291", "O -1.496 -2.236 -1.680", "O 1.622 -0.104 -2.259", "P 2.001 -0.613 -0.912", "O 2.908 -1.880 -1.039", "O 2.852 0.401 -0.061", "O 0.791 -0.958 0.012", "O -0.127 3.605 -0.931", "O 1.477 2.389 0.938", "O -0.629 1.340 -2.419", "O 2.503 -3.626 0.791", "H -0.535 0.392 2.440", "H -3.576 -0.280 1.838", "H -1.609 3.199 -0.127", "H -1.585 -2.227 2.066", "H -0.760 -4.127 0.262", "H -2.040 -1.530 -2.065", "H -0.415 2.221 -2.036", "H 2.835 -4.504 0.548", "H 2.340 1.188 0.319", "H 0.087 4.519 -1.171", "H 0.563 3.309 -0.290", "H 0.721 1.999 1.444", "H 1.975 2.929 1.572", "H 0.238 0.858 -2.452", "H -1.237 0.631 -1.279", "H 1.516 -3.667 0.669", "H 2.820 -2.580 -0.292"], "saddle 3": ["O -0.766 1.222 1.955", "Ge -2.154 1.253 0.815", "O -3.662 0.739 1.587", "O -2.418 2.950 0.418", "O -1.830 0.254 -0.616", "Ge -0.758 -2.052 -0.029", "O -1.765 -1.561 1.348", "O -0.033 -3.636 0.371", "O -1.535 -2.306 -1.589", "O 1.539 -0.142 -2.267", "P 1.934 -0.676 -0.939", "O 2.829 -1.946 -1.097", "O 2.780 0.312 -0.062", "O 0.721 -1.043 -0.008", "O -0.116 3.732 -0.860", "O 1.472 2.342 0.906", "O -0.565 1.550 -2.519", "O 2.651 -3.630 0.831", "H -0.560 0.307 2.213", "H -3.626 -0.215 1.775", "H -1.634 3.339 -0.046", "H -1.600 -2.121 2.126", "H -0.668 -4.370 0.397", "H -2.036 -1.508 -1.836", "H -0.342 2.391 -2.060", "H 3.077 -4.479 0.635", "H 2.287 1.122 0.305", "H 0.138 4.645 -1.061", "H 0.570 3.378 -0.245", "H 0.689 1.951 1.375", "H 1.974 2.829 1.579", "H 0.258 1.005 -2.482", "H -1.365 0.764 -1.354", "H 1.681 -3.791 0.749", "H 2.832 -2.611 -0.316"], "the products' complex": ["O -0.227 1.510 1.174", "Ge -1.796 1.563 0.319", "O -2.144 3.227 -0.134", "O -3.104 0.994 1.364", "O -1.706 0.614 -1.191", "Ge 1.728 0.314 -1.740", "O 0.484 1.248 -2.572", "O 2.004 0.828 -0.078", "O 3.231 0.264 -2.651", "O -0.982 -1.897 -0.662", "P 0.364 -2.444 -0.995", "O 1.179 -2.988 0.205", "O 0.173 -3.672 -1.970", "O 1.267 -1.430 -1.778", "O 2.116 -1.272 1.754", "O -2.232 -1.620 1.747", "O -0.155 -0.453 3.026", "O 0.000 3.924 -1.685", "H -0.218 0.851 1.921", "H -1.402 3.576 -0.697", "H -2.957 0.040 1.577", "H -0.406 1.045 -2.161", "H 1.158 1.153 0.356", "H 3.691 1.120 -2.675", "H -1.478 -0.341 -1.017", "H 1.584 -2.274 0.880", "H 0.987 -4.149 -2.215", "H 2.237 -0.510 1.140", "H 1.352 -1.004 2.322", "H -1.805 -1.842 0.884", "H -2.739 -2.401 2.013", "H -0.290 -0.283 3.971", "H -0.939 -0.972 2.713", "H 0.295 3.050 -2.021", "H 0.730 4.233 -1.126"], "intermediate 3": ["O -0.760 -2.800 0.459", "Ge -1.170 -1.166 -0.119", "O -2.461 -1.277 -1.315", "O -1.626 -0.211 1.312", "O 0.287 -0.557 -0.889", "Ge 1.641 0.442 -0.279", "O 1.561 1.265 1.300", "O 2.866 0.813 -1.517", "O 0.698 2.100 -0.963", "O 2.636 -1.071 0.342", "P 2.703 -1.956 1.611", "O 1.698 -3.165 1.436", "O 2.165 -1.077 2.814", "O 4.063 -2.474 1.891", "O -1.704 2.279 0.194", "O -2.701 1.314 -2.155", "O -0.291 -1.091 3.522", "O -0.270 1.689 -3.433", "H -1.441 -3.203 1.024", "H -2.648 -0.376 -1.689", "H -1.698 0.750 1.079", "H 1.865 0.664 2.007", "H 3.584 0.160 -1.477", "H 0.416 1.991 -1.913", "H -0.153 2.262 -0.463", "H 0.781 -2.972 1.086", "H 1.174 -1.151 3.077", "H -2.227 2.064 -0.618", "H -2.071 3.100 0.556", "H -1.916 1.477 -2.729", "H -3.471 1.629 -2.654", "H -0.645 -1.980 3.683", "H -0.813 -0.737 2.759", "H -0.157 2.384 -4.101", "H 0.084 0.881 -3.840"]}, "run_times": ["search by a learned potential (OrbMol-v2) plus a model of solvation (35 atoms): 1,397 s on 32 vCPUs (AMD EPYC).", "convergence of saddles, with the descents to their ends, by B3LYP-D4 in C-PCM water, in PySCF, 10 runs (35 atoms): 866 to 2,649 s each on 16 vCPUs (AMD EPYC, Intel Xeon).", "relaxation of the lowest candidates by B3LYP-D4 in C-PCM water, in PySCF, 6 runs (35 atoms): 450 to 1,480 s each on 16 vCPUs (AMD EPYC, Intel Xeon).", "vibrations by B3LYP-D4 in C-PCM water, in PySCF, 18 runs (35 atoms): 849 to 1,900 s each on 32 vCPUs (AMD EPYC, Intel Xeon).", "def2-TZVPD single points in PySCF, in four functionals in SMD water, and in ωB97M-V also in C-PCM and a vacuum, 14 runs (35 atoms): 838 to 1,478 s each on 16 vCPUs (AMD EPYC, Intel Xeon).", "search by a learned potential (OrbMol-v2) plus a model of solvation, 3 runs (14 to 20 atoms): 130 to 636 s each on 16 vCPUs (AMD EPYC, Intel Xeon).", "relaxation of the lowest candidates by B3LYP-D4 in C-PCM water, in PySCF, 3 runs (14 to 20 atoms): 182 to 366 s each on 8 vCPUs (AMD EPYC, Intel Xeon).", "vibrations by B3LYP-D4 in C-PCM water, in PySCF, 3 runs (14 to 20 atoms): 235 to 343 s each on 16 vCPUs (AMD EPYC, Intel Xeon).", "search by a learned potential (OrbMol-v2) plus a model of solvation, 2 runs (8 to 9 atoms): 161 to 198 s each on 4 vCPUs (AMD EPYC, Intel Xeon).", "relaxation of the lowest candidates by B3LYP-D4 in C-PCM water, in PySCF, 2 runs (8 to 9 atoms): 66 to 86 s each on 4 vCPUs (AMD EPYC, Intel Xeon).", "vibrations by B3LYP-D4 in C-PCM water, in PySCF, 2 runs (8 to 9 atoms): 79 to 126 s each on 4 vCPUs (AMD EPYC).", "def2-TZVPD single points in PySCF, in four functionals in SMD water, and in ωB97M-V also in C-PCM and a vacuum, 5 runs (8 to 20 atoms): 103 to 464 s each on 4 vCPUs (AMD EPYC, Intel Xeon)."]}